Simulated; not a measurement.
{"material": "amorphous SiO₂/largely crystalline HfO₂ with an oxide layer of Ra, at 3.6×10¹⁴ cations/cm²", "family": "thinner and thicker dipole layers between amorphous silica and largely crystalline hafnia", "design": {"dopant": "Ra", "codopant": null, "share": 50, "cations": 4}, "added_cations_1e14_per_cm2": {"Ra": 3.63}, "method": "Learned potentials made this structure. NEP89 quenched the two films, and PET-MAD relaxed them, and then, with every mass set to 25 u, melted the middle of the stack at 5000 K, held it at 3200 K for 4.5 ps, cooled it to 1400 K in 9 ps and then to 100 K, and relaxed it. r²SCAN at 500 eV (PAW, Γ point, dipole correction) then relaxed it for up to 12 steps, towards 0.12 eV/Å. Atoms tagged 0 stayed where the potentials put them, and those tagged 2 moved as one body. The undoped stacks' and crystalline oxides' values were calculated beforehand in the DFT code, with the same PAW files. A threshold shift is the vacuum step of a blank, which is the same stack with a layer of HfO₂, less this stack's. The blank's layer has as many cations as this one. What HSE06 adds to the blank is taken from a blank with eight. No cell was tested for whether bonds still join the silica to the hafnia.", "check_against_measurements": "At this dose the method failed its check. With La, Al and Y, mean shifts from the blank were 0.165 V off, where predicting no shift gives 0.166, though the three came out in the measured order. From the stack with no layer, which wasn't the check's zero, they were 0.05 V off. The measured values were interpolated or scaled from other doses, and the other elements and quantities are unchecked at this one. No measured shift was compared for Ra.", "limits": "There is no silicon channel, gate metal or fixed charge, and the layer was put at the interface by hand. The potentials have no explicit long-range electrostatics. PET-MAD's energies favour large dipoles more than r²SCAN's do, so it probably exaggerates differences between layers. The slab's free faces can set its gap. The melt's height is fixed by an assumed volume for each oxide, which the added thickness mostly repeats.", "note": "This is one small glass. Its step scatters from glass to glass by 0.6 to 1.2 V, depending on the layer, so only the mean of many is a prediction. A state's shares are as the DFT code divides it among the atoms, and another division would give other shares.", "zero_of_the_shifts": "The blank only adds HfO₂ to HfO₂, which should shift nothing, yet its vacuum step lies 0.21 ± 0.05 V from that of the stack with no layer, for an unknown cause. So the zero of these shifts is unsure by about that much, and those from the blank were mostly more negative than the measured ones.", "threshold_shift_of_all_cells_V": {"mean": -0.875, "standard_error": 0.082, "cells": 128, "mean_from_the_stack_with_no_layer": -0.662}, "r2SCAN": {"vacuum_step_hafnia_less_silica_eV": -0.112, "slab_gap_eV": 3.842, "highest_filled_state_shares": {"O": 0.95, "Si": 0.0, "Hf": 0.04, "Ra": 0.01}, "lowest_empty_state_shares": {"O": 0.66, "Si": 0.1, "Hf": 0.15, "Ra": 0.09}, "threshold_shift_V": -1.117, "largest_force_left_eV_per_angstrom": 0.08, "dopants": {"Ra": {"effective_coordination_number": 5.63, "oxygen_bond_angstrom": 2.797, "share_of_its_oxygens_on_Si": 0.31, "share_of_its_oxygens_on_Hf": 0.92}}, "Si_O_Si_bridges": 43, "oxygens_on_one_Si": 10, "O_O_bonds": 0}, "structure_from_the_learned_potentials": {"cell_angstrom": [10.5, 10.5, 28.0], "elements": "O Si Si O O O Si O O O O Si O Si Si O Si Si O O O Si Si O O O O O O O O O Si O O O Si Si O O O Si O O O O Si O Si O Si O O O O Si O O Si Si O O Si Si O O Si O Si O O O Hf O O Hf O O Hf O O O Hf Hf Hf O O Hf O O Hf O O Hf O O O Hf O O O O O O Hf Hf O O O O O O O O O O O Hf Hf O O O O O O Hf Hf O O Hf O O Hf Hf Hf O O O O Hf O Hf Hf Hf Ra Ra O O Ra O Ra O", "tags": "11011110011110101111101110110111100101000000001100000110011111001001000012212211222112212211122211111112211121121222122111212212221122222111122111111111", "positions_angstrom": [[1.65, 2.766, 9.566], [0.44, 9.774, 8.569], [0.545, 3.571, 8.668], [9.303, 1.028, 13.365], [10.279, 4.366, 9.861], [8.063, 2.63, 11.581], [6.231, 10.265, 13.806], [4.433, 6.752, 5.081], [5.133, 9.379, 5.577], [7.477, 7.904, 10.966], [4.861, 5.472, 9.316], [9.873, 5.779, 10.487], [7.539, 5.537, 15.182], [8.955, 9.348, 6.718], [7.975, 7.06, 12.276], [5.259, 4.156, 5.137], [1.203, 9.566, 11.447], [6.282, 6.259, 14.458], [6.597, 6.411, 12.874], [3.811, 1.16, 9.571], [8.889, 5.777, 11.789], [8.358, 6.497, 7.971], [2.268, 6.848, 10.877], [5.501, 3.465, 11.751], [7.513, 9.909, 14.76], [4.256, 7.725, 7.518], [9.143, 6.652, 9.364], [2.38, 8.408, 11.338], [6.817, 6.023, 7.895], [6.663, 1.222, 13.172], [0.602, 9.54, 12.939], [0.702, 6.474, 11.105], [5.299, 0.607, 9.276], [9.848, 2.943, 7.694], [9.446, 10.3, 7.932], [1.871, 0.559, 11.171], [4.066, 5.213, 5.515], [2.22, 1.26, 9.726], [5.896, 3.523, 7.547], [5.955, 1.586, 5.622], [10.474, 4.151, 5.404], [6.244, 3.152, 6.001], [1.408, 8.662, 7.755], [2.59, 8.597, 5.514], [10.284, 9.016, 5.792], [8.441, 7.936, 7.291], [6.703, 3.008, 10.771], [7.979, 10.453, 11.294], [6.064, 0.06, 6.235], [7.864, 3.404, 5.815], [1.165, 8.214, 6.222], [2.559, 4.74, 5.067], [1.379, 4.453, 7.571], [5.696, 9.73, 10.043], [1.438, 0.536, 8.529], [1.242, 4.994, 6.019], [0.971, 6.608, 6.05], [2.638, 6.623, 9.321], [8.111, 1.197, 12.335], [6.79, 9.346, 11.152], [5.994, 9.266, 12.565], [7.104, 4.223, 9.788], [9.262, 3.897, 6.479], [3.867, 6.323, 8.308], [6.279, 1.759, 9.843], [5.434, 0.229, 7.735], [4.122, 8.143, 5.92], [0.234, 9.33, 10.131], [6.134, 4.733, 8.609], [9.126, 5.378, 7.121], [7.634, 10.082, 6.078], [3.843, 5.244, 7.114], [2.079, 2.481, 18.6], [5.55, 7.699, 21.116], [5.549, 10.422, 20.922], [5.422, 1.604, 17.956], [9.049, 7.698, 21.114], [7.301, 5.212, 22.877], [10.228, 7.878, 17.543], [1.742, 7.556, 17.525], [9.052, 10.422, 20.923], [0.299, 2.772, 22.927], [9.049, 3.92, 22.504], [9.37, 4.69, 18.775], [3.836, 4.049, 16.096], [3.798, 5.213, 22.877], [9.048, 2.448, 21.114], [4.178, 4.477, 12.765], [3.799, 8.021, 22.929], [7.299, 2.771, 22.933], [9.394, 0.792, 17.908], [0.473, 1.416, 19.145], [10.146, 9.539, 18.461], [9.051, 9.169, 22.506], [0.3, 8.021, 22.929], [0.3, 10.463, 22.88], [9.292, 5.869, 17.138], [2.082, 5.765, 18.395], [3.21, 3.405, 14.055], [7.255, 0.555, 17.638], [5.472, 5.266, 16.937], [3.578, 4.024, 18.308], [9.819, 0.557, 16.004], [0.298, 5.213, 22.877], [2.05, 3.919, 22.504], [7.207, 6.602, 17.063], [3.813, 6.398, 19.296], [2.291, 5.271, 16.371], [7.299, 10.462, 22.88], [0.854, 4.107, 18.654], [4.714, 10.356, 17.253], [9.051, 5.172, 20.92], [2.492, 2.357, 16.678], [2.05, 10.421, 20.922], [5.55, 5.173, 20.921], [5.55, 2.448, 21.117], [7.36, 5.787, 18.978], [5.55, 3.919, 22.504], [7.299, 6.584, 21.404], [5.254, 2.524, 16.227], [8.822, 7.926, 13.338], [0.186, 6.476, 19.228], [2.05, 2.447, 21.115], [9.01, 2.922, 17.88], [3.8, 2.772, 22.93], [3.799, 1.332, 21.405], [5.4, 4.863, 18.89], [7.3, 8.02, 22.931], [2.049, 5.172, 20.921], [2.05, 9.168, 22.505], [6.343, 3.148, 18.802], [3.762, 1.455, 19.24], [0.299, 6.583, 21.403], [5.55, 9.169, 22.506], [0.298, 1.333, 21.404], [2.049, 7.699, 21.113], [3.799, 10.463, 22.881], [5.916, 7.976, 17.871], [0.138, 8.395, 15.534], [9.547, 9.648, 14.41], [8.251, 8.316, 16.841], [7.299, 1.333, 21.406], [3.799, 6.584, 21.403], [6.328, 9.371, 16.56], [2.633, 0.679, 14.773], [7.871, 2.903, 15.439], [5.03, 10.225, 14.816], [4.946, 5.271, 14.41], [3.367, 9.067, 18.868], [3.071, 5.867, 11.898], [0.501, 6.146, 14.452], [6.06, 7.578, 15.327]]}, "structure_after_r2SCAN": {"cell_angstrom": [10.5, 10.5, 28.0], "elements": "O Si Si O O O Si O O O O Si O Si Si O Si Si O O O Si Si O O O O O O O O O Si O O O Si Si O O O Si O O O O Si O Si O Si O O O O Si O O Si Si O O Si Si O O Si O Si O O O Hf O O Hf O O Hf O O O Hf Hf Hf O O Hf O O Hf O O Hf O O O Hf O O O O O O Hf Hf O O O O O O O O O O O Hf Hf O O O O O O Hf Hf O O Hf O O Hf Hf Hf O O O O Hf O Hf Hf Hf Ra Ra O O Ra O Ra O", "tags": "11011110011110101111101110110111100101000000001100000110011111001001000012212211222112212211122211111112211121121222122111212212221122222111122111111111", "positions_angstrom": [[1.656, 2.755, 9.546], [0.43, 9.764, 8.581], [0.545, 3.571, 8.668], [9.155, 0.939, 13.384], [10.277, 4.349, 9.858], [7.932, 2.562, 11.635], [6.142, 10.073, 13.769], [4.433, 6.752, 5.081], [5.133, 9.379, 5.577], [7.438, 7.801, 10.886], [4.863, 5.478, 9.301], [9.869, 5.765, 10.48], [7.454, 5.306, 15.088], [8.955, 9.348, 6.718], [7.908, 6.964, 12.218], [5.259, 4.156, 5.137], [1.162, 9.556, 11.459], [6.218, 6.059, 14.364], [6.548, 6.267, 12.786], [3.789, 1.111, 9.57], [8.858, 5.697, 11.744], [8.358, 6.497, 7.971], [2.245, 6.852, 10.881], [5.343, 3.367, 11.67], [7.419, 9.756, 14.738], [4.256, 7.725, 7.518], [9.173, 6.646, 9.338], [2.352, 8.417, 11.316], [6.817, 6.023, 7.895], [6.515, 1.048, 13.131], [0.546, 9.53, 12.935], [0.678, 6.48, 11.082], [5.277, 0.56, 9.285], [9.848, 2.943, 7.694], [9.446, 10.3, 7.932], [1.832, 0.551, 11.172], [4.066, 5.213, 5.515], [2.202, 1.24, 9.736], [5.896, 3.523, 7.547], [5.955, 1.586, 5.622], [10.474, 4.151, 5.404], [6.244, 3.152, 6.001], [1.408, 8.662, 7.755], [2.59, 8.597, 5.514], [10.284, 9.016, 5.792], [8.441, 7.936, 7.291], [6.618, 2.959, 10.771], [7.914, 10.378, 11.252], [6.064, 0.06, 6.235], [7.864, 3.404, 5.815], [1.165, 8.214, 6.222], [2.559, 4.74, 5.067], [1.379, 4.453, 7.571], [5.66, 9.661, 10.004], [1.417, 0.528, 8.53], [1.242, 4.994, 6.019], [0.971, 6.608, 6.05], [2.639, 6.63, 9.316], [7.986, 1.096, 12.335], [6.755, 9.242, 11.106], [5.964, 9.091, 12.506], [7.062, 4.18, 9.8], [9.262, 3.897, 6.479], [3.867, 6.323, 8.308], [6.266, 1.71, 9.81], [5.434, 0.229, 7.735], [4.122, 8.143, 5.92], [0.202, 9.322, 10.13], [6.134, 4.733, 8.609], [9.126, 5.378, 7.121], [7.634, 10.082, 6.078], [3.843, 5.244, 7.114], [1.882, 2.297, 18.559], [5.363, 7.468, 21.079], [5.362, 10.191, 20.886], [5.198, 1.391, 17.892], [8.863, 7.468, 21.078], [7.115, 4.982, 22.84], [10.074, 7.703, 17.542], [1.578, 7.39, 17.584], [8.865, 10.191, 20.886], [0.112, 2.541, 22.89], [8.863, 3.689, 22.467], [9.19, 4.502, 18.739], [3.638, 3.889, 16.05], [3.612, 4.982, 22.841], [8.861, 2.217, 21.078], [4.015, 4.36, 12.721], [3.612, 7.79, 22.892], [7.112, 2.54, 22.896], [9.204, 0.608, 17.903], [0.274, 1.241, 19.115], [9.939, 9.359, 18.447], [8.864, 8.938, 22.469], [0.114, 7.79, 22.892], [0.114, 10.233, 22.843], [9.146, 5.684, 17.098], [1.906, 5.577, 18.364], [3.005, 3.327, 13.991], [7.067, 0.386, 17.584], [5.308, 5.052, 16.873], [3.389, 3.832, 18.253], [9.68, 0.387, 16.013], [0.112, 4.983, 22.841], [1.864, 3.688, 22.467], [7.064, 6.388, 16.996], [3.645, 6.164, 19.267], [2.102, 5.112, 16.334], [7.113, 10.231, 22.843], [0.666, 3.923, 18.608], [4.542, 10.146, 17.165], [8.865, 4.942, 20.883], [2.236, 2.205, 16.643], [1.864, 10.191, 20.886], [5.364, 4.942, 20.884], [5.364, 2.217, 21.08], [7.181, 5.58, 18.924], [5.364, 3.689, 22.467], [7.112, 6.353, 21.367], [4.983, 2.307, 16.162], [8.738, 7.829, 13.281], [-0.014, 6.27, 19.21], [1.864, 2.216, 21.078], [8.827, 2.745, 17.854], [3.613, 2.541, 22.893], [3.613, 1.102, 21.369], [5.219, 4.661, 18.836], [7.114, 7.79, 22.894], [1.862, 4.942, 20.884], [1.863, 8.938, 22.468], [6.122, 2.931, 18.748], [3.571, 1.248, 19.192], [0.112, 6.352, 21.366], [5.364, 8.938, 22.469], [0.112, 1.102, 21.368], [1.863, 7.468, 21.076], [3.613, 10.232, 22.844], [5.744, 7.753, 17.784], [-0.024, 8.205, 15.524], [9.465, 9.514, 14.413], [8.085, 8.116, 16.833], [7.112, 1.102, 21.369], [3.612, 6.353, 21.366], [6.167, 9.163, 16.504], [2.55, 0.504, 14.776], [7.63, 2.591, 15.452], [4.916, 9.967, 14.733], [4.876, 5.089, 14.313], [3.322, 8.842, 18.913], [3.037, 5.855, 11.877], [0.101, 5.819, 14.55], [5.975, 7.365, 15.242]]}, "run_times": ["melt and quench of 2 cells with the learned potential PET-MAD, 64 runs (152 atoms): 1,861 to 4,522 s each on 4 vCPUs (AMD EPYC, Intel Xeon).", "r²SCAN relaxation, 128 runs (152 atoms): 225 to 1,373 s each on 16 vCPUs (AMD EPYC, Intel Xeon).", "HSE06 single point, 4 runs (152 atoms): 377 to 443 s each on 16 vCPUs (AMD EPYC)."]}